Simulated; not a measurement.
{"material": "amorphous Ti₄₀La₃₇Bi₂₃ oxide", "family": "optical oxide films and glasses", "design": {"base": "Ti", "second": "Bi", "second_percent": 23, "third": "La", "third_percent": 37, "fourth": null, "fourth_percent": 0}, "nominal_atomic_percent": {"Bi": 8.52, "La": 13.7, "O": 62.96, "Ti": 14.81}, "method": "One cell of this glass, which learned potentials quenched from the melt and DFT then relaxed. One cell's values scatter about the glass's. Springs kept the hot anions from pairing. So fast a quench leaves more disorder than a real glass has, and the composition may really crystallise or unmix. VASP then calculated the cells in r²SCAN+rVV10 at one k-point, without spin. A cell counts as relaxed if no force is over 0.15 eV/Å. A learned potential proposes how the ions follow a strain or a field, and directions in which it slides are pinned. That can leave one cell's modulus a fifth too high. The moduli are Voigt's averages, an upper bound. Neighbours are counted within 1.32 times the cation's usual distance to its three nearest anions, and their means are over the cations. The mean bond length averages each kind of bond's median. The formation energy is from the elements' crystals and molecules, whose runs had their own cutoff and k-meshes, with no correction. ε∞ and the Born charges are plain r²SCAN's. ε∞ and the Born charges are from our DFT code, by perturbation theory on a 3×3×3 mesh, and the ions' part of κ from its r²SCAN+rVV10 forces at one k-point. For the charges and the ions' part, our DFT code first relaxed each cell's atoms and volume again, in r²SCAN+rVV10. ε∞, the other values and any relaxed structure shown are of the cells as VASP had relaxed them. The spectrum is VASP's r²SCAN+U, with a U of 3 eV on La's 4f shell, in Dudarev's form. It is of independent electrons on a 2×2×2 mesh, with the empty bands raised by HSE06's shift from r²SCAN+U's levels. Tauc's line is fitted where α is 30,000 to 200,000 per cm, and no gap is given where it ends well below the cells' lowest transitions. The index is at 633 nm, from our DFT code's ε∞, with that spectrum's dispersion.", "check_against_measurements": {"summary": "Against measurements on dense films and bulk glasses of oxides and oxynitrides, this method's mean error, and its root-mean-square error in a change, were: density 1% low and 5% (45 cases); Young's modulus 18% low and 21% (29 cases); index 1% high and 3% (34 cases); dielectric constant κ 3% low and 37% (76 cases); Tauc gap 13% low and 23% (31 cases, and 1 with no value). Over amorphous materials of all sorts, they were 1% high and 2% for 50 bond lengths, and 1% high and 13% for 53 coordination numbers. No formation energy or thermal conductivity was compared. Those cases had ε∞, the Born charges and the forces from VASP, so the index and κ with our DFT code's haven't been compared with measurements. Those cases had no U on La, so the Tauc gap and the index with it haven't been compared with measurements.", "properties": {"density": {"bar": "met", "least_change_taken_as_resolved": "12%"}, "Young's modulus": {"bar": "missed, with an error in a change of 21% (23% among films), against a bar of 11% and 64% for predicting no change", "least_change_taken_as_resolved": "26%"}, "refractive index": {"bar": "missed, with an error in a change of 4.1% among films, against a bar of 3.5% and 19% for predicting no change", "least_change_taken_as_resolved": "7%"}, "dielectric constant κ": {"bar": "missed, with an error in a change of 37% (45% among films), against a bar of 15% and 90% for predicting no change", "least_change_taken_as_resolved": "57%"}, "Tauc gap": {"bar": "missed, with an error in a change of 23%, against a bar of 9% and 39% for predicting no change", "least_change_taken_as_resolved": "26%"}, "mean bond length": {"bar": "missed, with an error in a change of 2.7% among films, against a bar of 2% and 22% for predicting no change", "least_change_taken_as_resolved": "4%"}, "mean coordination number": {"bar": "missed, with an error in a change of 13% (15% among films), against a bar of 10% and 69% for predicting no change", "least_change_taken_as_resolved": "17%"}}}, "known_limit": "In the comparison with measurements, five of nine films with much La or Zr had a calculated κ of 1.6 to 1.8 times the measured one, though two of LaLuO₃ had a third too little. So a rise in κ that comes from adding either may not be real.", "atoms_in_the_cell": {"Bi": 9, "La": 13, "O": 63, "Ti": 15}, "density_g_per_cm3": 6.373, "youngs_modulus_gpa": 98.228, "mean_coordination": 6.351, "mean_bond_length_angstrom": 2.285, "formation_energy_ev_per_atom": -3.072, "static_dielectric_constant": 31.158, "refractive_index": 2.318, "tauc_gap_ev": 3.718, "bulk_modulus_gpa": 80.738, "shear_modulus_gpa": 37.861, "electronic_dielectric_constant": 5.097, "hse06_gap_between_levels_at_gamma_ev": 3.825, "failures": [], "structure_from_the_learned_potential": {"cubic_cell_side_angstrom": 11.217, "positions_angstrom": {"Bi": [[1.571, 1.483, 1.986], [3.653, 3.474, 11.191], [8.889, 1.095, 8.657], [10.559, 5.233, 7.23], [7.75, 5.009, 10.155], [1.674, 9.063, 1.975], [7.71, 2.964, 5.603], [2.78, 2.655, 4.814], [6.883, 9.381, 2.098]], "La": [[1.519, 7.523, 5.473], [4.596, 7.046, 0.692], [7.423, 5.131, 2.534], [5.245, 7.683, 4.648], [3.173, 5.002, 7.998], [2.552, 10.77, 6.936], [4.062, 10.588, 10.422], [6.342, 10.695, 6.273], [7.981, 8.836, 9.395], [1.226, 8.302, 9.38], [5.54, 1.428, 2.96], [1.09, 1.624, 9.543], [9.636, 0.176, 3.864]], "O": [[2.845, 8.74, 0.129], [3.53, 8.727, 8.401], [11.084, 0.283, 7.119], [10.307, 5.042, 9.583], [9.102, 4.373, 4.122], [3.622, 5.671, 5.052], [5.733, 2.167, 10.056], [6.3, 7.293, 2.575], [0.911, 1.707, 4.418], [5.642, 3.57, 3.996], [0.173, 6.093, 0.806], [8.571, 10.393, 7.336], [3.71, 8.496, 3.031], [6.279, 5.318, 0.473], [8.423, 2.349, 10.454], [2.758, 1.512, 0.049], [11.15, 10.8, 1.929], [4.884, 3.475, 6.821], [2.018, 10.764, 9.308], [5.648, 10.223, 3.759], [10.79, 2.893, 7.98], [3.847, 0.772, 4.866], [8.747, 9.102, 0.654], [4.173, 9.428, 5.704], [9.253, 4.367, 0.936], [1.87, 9.801, 4.547], [5.572, 8.611, 10.255], [10.91, 2.548, 0.125], [9.3, 7.105, 2.703], [9.995, 2.225, 2.731], [3.326, 2.536, 2.663], [5.146, 6.31, 7.097], [8.122, 5.003, 7.192], [7.384, 11.176, 9.855], [4.648, 0.429, 8.005], [3.578, 2.977, 9.052], [11.119, 8.692, 0.268], [2.924, 10.983, 2.286], [10.352, 11.164, 10.069], [1.234, 7.042, 3.216], [8.336, 9.444, 3.6], [8.703, 0.462, 1.153], [3.056, 5.51, 1.499], [7.353, 1.051, 4.595], [9.74, 2.113, 5.427], [6.28, 8.659, 7.53], [1.969, 1.938, 6.992], [7.92, 7.641, 5.71], [4.082, 6.296, 9.627], [1.289, 6.301, 7.652], [6.549, 5.657, 5.091], [7.052, 6.683, 8.868], [5.699, 0.276, 0.887], [10.264, 9.339, 5.237], [0.391, 3.958, 5.674], [10.118, 8.505, 8.441], [1.646, 4.144, 10.526], [10.508, 6.753, 5.384], [7.238, 2.556, 1.532], [0.75, 4.106, 2.873], [8.706, 6.769, 10.997], [6.918, 1.78, 7.459], [0.998, 9.074, 7.154]], "Ti": [[10.625, 3.472, 4.046], [10.368, 9.719, 7.068], [4.993, 7.752, 8.643], [9.295, 7.846, 4.546], [6.952, 1.245, 11.148], [10.025, 10.487, 0.506], [9.833, 7.452, 0.954], [7.086, 6.438, 6.97], [3.549, 10.198, 3.981], [5.072, 4.645, 5.373], [0.183, 2.081, 6.488], [11.058, 4.455, 11.028], [5.181, 2.121, 8.267], [9.179, 2.505, 1.05], [1.407, 5.636, 2.162]]}}, "structure_relaxed_by_dft": {"cubic_cell_side_angstrom": 11.214, "positions_angstrom": {"Bi": [[1.566, 1.451, 1.947], [3.648, 3.513, 11.201], [8.849, 1.122, 8.651], [10.601, 5.228, 7.248], [7.791, 4.953, 10.186], [1.671, 9.064, 1.962], [7.707, 2.964, 5.606], [2.768, 2.651, 4.787], [6.888, 9.361, 2.113]], "La": [[1.559, 7.549, 5.41], [4.617, 7.026, 0.698], [7.392, 5.092, 2.516], [5.313, 7.697, 4.722], [3.28, 5.093, 7.924], [2.559, 10.767, 6.926], [4.063, 10.584, 10.411], [6.341, 10.757, 6.304], [8.005, 8.87, 9.391], [1.27, 8.321, 9.395], [5.517, 1.388, 2.94], [1.09, 1.636, 9.541], [9.615, 0.152, 3.915]], "O": [[2.856, 8.726, 0.149], [3.546, 8.786, 8.46], [11.15, 0.292, 7.112], [10.232, 5.008, 9.596], [9.088, 4.376, 4.137], [3.648, 5.754, 5.109], [5.701, 2.173, 10.049], [6.306, 7.27, 2.582], [0.864, 1.731, 4.42], [5.544, 3.628, 3.764], [0.131, 6.087, 0.771], [8.62, 10.438, 7.333], [3.681, 8.461, 3.072], [6.23, 5.262, 0.475], [8.378, 2.385, 10.443], [2.775, 1.505, 0.021], [11.121, 10.793, 1.962], [4.921, 3.495, 6.74], [1.988, 10.755, 9.321], [5.62, 10.195, 3.797], [10.902, 2.95, 7.98], [3.859, 0.779, 4.852], [8.742, 9.11, 0.704], [4.121, 9.386, 5.717], [9.2, 4.34, 0.907], [1.855, 9.824, 4.545], [5.62, 8.58, 10.327], [10.871, 2.511, 0.15], [9.308, 7.116, 2.731], [9.954, 2.215, 2.756], [3.3, 2.526, 2.612], [5.235, 6.457, 7.138], [8.052, 4.735, 7.206], [7.387, 11.199, 9.833], [4.605, 0.49, 8.011], [3.594, 3.076, 9.007], [11.1, 8.704, 0.252], [2.948, 10.963, 2.269], [10.352, 11.189, 10.079], [1.208, 7.035, 3.16], [8.299, 9.413, 3.678], [8.693, 0.473, 1.132], [3.015, 5.475, 1.448], [7.355, 1.027, 4.552], [9.725, 2.119, 5.476], [6.248, 8.903, 7.683], [2.019, 1.95, 6.921], [7.908, 7.559, 5.785], [4.107, 6.334, 9.625], [1.308, 6.256, 7.637], [6.527, 5.578, 5.072], [7.221, 6.692, 8.781], [5.692, 0.255, 0.868], [10.257, 9.326, 5.263], [0.398, 3.974, 5.655], [10.156, 8.536, 8.466], [1.591, 4.096, 10.577], [10.531, 6.756, 5.365], [7.207, 2.521, 1.516], [0.705, 4.096, 2.838], [8.655, 6.77, 11.049], [6.907, 1.774, 7.44], [1.021, 9.045, 7.136]], "Ti": [[10.613, 3.467, 4.053], [10.412, 9.724, 7.083], [5.032, 7.829, 8.665], [9.286, 7.825, 4.58], [6.931, 1.268, 11.151], [10.034, 10.478, 0.508], [9.81, 7.454, 0.976], [7.147, 6.269, 6.979], [3.558, 10.157, 3.968], [5.038, 4.575, 5.218], [0.217, 2.081, 6.481], [11.011, 4.424, 11.038], [5.16, 2.165, 8.266], [9.174, 2.444, 1.071], [1.366, 5.624, 2.114]]}}, "run_times": ["r²SCAN response to a field in our DFT code, 8 runs (97 to 100 atoms): 35 to 44 s each on one H100.", "r²SCAN+rVV10 relaxation in our DFT code, 4 runs (97 to 100 atoms): 114 to 137 s each on 8 vCPUs (AMD EPYC, Intel Xeon).", "r²SCAN+rVV10 force constants in our DFT code, along moves proposed by the learned potential PET-MAD-S 1.6, 4 runs (97 to 100 atoms): 185 to 230 s each on 8 vCPUs (AMD EPYC, Intel Xeon)."]}